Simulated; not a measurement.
{"formula": "Nb3Sn", "space_group": "Pm-3n", "property": "sound speeds, the Debye temperature, and rough estimates of the thermal conductivity", "method": {"name": "Christoffel's equation for sound, starting from the crystal as relaxed in vdW-DF2", "program": "VASP 6.6.1", "in_general": "The elastic constants, from strained cells in the ground state's own method, give the speeds and the Debye temperature. Cahill's model gives the conductivity of a glass, and Slack's formula a rough one for the crystal, with no scattering calculated and the anharmonicity guessed from Poisson's ratio. In our test on 51 measured crystals, with r²SCAN's elastic constants, Slack's was typically off by a factor of 2.6, either way. The ground state's own program gives the stresses. Our own scripts fit the elastic constants to them, and apply the published formulas."}, "values": {"longitudinal_sound_speed_of_a_polycrystal_in_km/s": null, "shear_sound_speed_of_a_polycrystal_in_km/s": null, "Debye_mean_of_the_sound_speeds_in_km/s": null, "highest_sound_speed_in_any_direction_in_km/s": null, "lowest_sound_speed_in_any_direction_in_km/s": null, "acoustic_impedance_of_a_polycrystal_in_MRayl": null, "Debye_temperature_from_the_elastic_constants_in_K": null, "least_lattice_thermal_conductivity_at_300_K_by_Cahill's_model_in_W/(m_K)": null, "lattice_thermal_conductivity_at_300_K_by_Slack's_formula_in_W/(m_K)": null}, "structure": {"cell": {"a": 5.43}, "sites": [["Nb", "6c", 0.25, 0, 0.5], ["Sn", "2a", 0, 0, 0]], "relaxed_in": "vdW-DF2", "starting_structure": "a measured one from the Crystallography Open Database"}, "notes_on_the_results": {"notes": ["Sound, from the elastic constants by VASP's vdW-DF2: not settled. Two cells with opposite strains lie on average 2.50 meV per atom lower than they would if their stress were linear in the strain, so the stresses give no reliable elastic constants. That happens where a strain of that size tips the atoms towards another arrangement."]}, "run_times": {"this_calculation": ["The learned potential PET-OMat, finite-difference Hessian to precondition DFT's relaxation, 3 runs (8 atoms): 1 to 8 s each on 4 vCPUs (Intel Xeon), summing to 17 s.", "VASP, vdW-DF2 relaxation in a fixed cell for the elastic constants, 3 runs (8 atoms, 13×13×13 k-mesh): from 3.2 min (1 step) to 47 min (5 steps) on 16 vCPUs (AMD EPYC), summing to 79 min.", "VASP, vdW-DF2 single point for the elastic constants (8 atoms, 13×13×13 k-mesh): 2.8 min on 16 vCPUs (AMD EPYC).", "Together these used 22 vCPU-hours."]}}